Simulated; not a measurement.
{"formula": "CrTh3N6", "space_group": "Cmc2_1", "property": "Bader charges", "method": {"name": "r²SCAN, with Bader's analysis of the density", "program": "our DFT code", "known_error": "In our tests on over 100 crystals, our DFT code's and VASP's mean charges of an element differed by 0.01 e in the median, and by about 0.3 e at most, in perchlorates, where our DFT code's match a calculation with all the electrons."}, "notes": ["Sites are numbered by element in the order of the structure's list, and are given only where an element's atoms differ by 0.05 e or more.", "A Bader charge is not an oxidation state: in a salt it's usually smaller, and in an alloy it also counts how the atoms share the space.", "Our own script averages the atoms' charges, and gives any maximum of the density on a bond between two like atoms of a non-metal or metalloid to those atoms.", "The values leave out spin–orbit coupling.", "The remaining notes are on the crystal's structure and ground state.", "The gap in r²SCAN is typically 20 to 30% too narrow, by our tests."], "values": {"mean_charges_e": {"Cr": 1.79, "Th": 2.5, "N": -1.55}, "charges_of_unlike_sites_e": {"N1": -1.41, "N2": -1.52, "N3": -1.45, "N4": -1.73}, "mean_basin_volumes_Å3": {"Cr": 8.0, "Th": 18.8, "N": 15.1}}, "structure": {"cell": {"a": 9.318, "b": 11.832, "c": 5.622}, "sites": [["Cr", "4a", 0, 0.1943, 0], ["Th", "4a", 0, 0.3962, 0.422], ["Th", "8b", 0.1996, 0.1061, 0.4465], ["N", "4a", 0, 0.0578, 0.1104], ["N", "4a", 0, 0.2077, 0.689], ["N", "8b", 0.1449, 0.2563, 0.1438], ["N", "8b", 0.1594, 0.4929, 0.6889]], "relaxed_in": "r²SCAN", "starting_structure": "a calculated one from the Alexandria database"}, "ground_state": {"method": "r²SCAN", "program": "our DFT code", "energy_above_hull_meV_per_atom": 0, "magnetic_order": "none"}, "run_times": {"this_property": ["Our DFT code, r²SCAN single point with Bader charges (20 atoms, 120 k-points): 67 s on 4 vCPUs (Intel Xeon)."]}}